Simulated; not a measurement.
{"formula": "CsNaZrTe3", "space_group": "Cmcm", "property": "Bader charges", "method": {"name": "r²SCAN+rVV10, with Bader's analysis of the density", "program": "our DFT code", "known_error": "In our tests on over 100 crystals, our DFT code's and VASP's mean charges of an element differed by 0.01 e in the median, and by about 0.3 e at most, in perchlorates, where our DFT code's match a calculation with all the electrons."}, "notes": ["A Bader charge is not an oxidation state: in a salt it's usually smaller, and in an alloy it also counts how the atoms share the space.", "Our own script averages the atoms' charges, and gives any maximum of the density on a bond between two like atoms of a non-metal or metalloid to those atoms.", "The values leave out spin–orbit coupling.", "The remaining notes are on the crystal's structure and ground state.", "Without spin–orbit coupling, a narrow gap in r²SCAN+rVV10 of a compound of Sb, Te, Hg or Tl can be too wide as well as too narrow."], "values": {"mean_charges_e": {"Cs": 0.82, "Na": 0.84, "Zr": 1.77, "Te": -1.14}, "mean_basin_volumes_Å3": {"Cs": 45.2, "Na": 10.2, "Zr": 16.7, "Te": 56.0}}, "structure": {"cell": {"a": 8.214, "b": 14.826, "c": 7.884}, "sites": [["Cs", "4c", 0, 0.2483, 0.25], ["Na", "4c", 0, 0.5652, 0.25], ["Zr", "4c", 0, 0.9456, 0.25], ["Te", "4c", 0, 0.7656, 0.25], ["Te", "8e", 0.2351, 0, 0]], "relaxed_in": "r²SCAN+rVV10", "starting_structure": "a calculated one from the Alexandria database"}, "ground_state": {"method": "r²SCAN+rVV10", "program": "our DFT code", "energy_above_hull_meV_per_atom": 52, "magnetic_order": "none"}, "run_times": {"this_property": ["Our DFT code, r²SCAN+rVV10 single point with Bader charges (12 atoms, 90 k-points): 67 s on 4 vCPUs (Intel Xeon)."]}}